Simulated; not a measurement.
{"formula": "ErNiSb", "space_group": "F-43m", "property": "refractive index and optical absorption", "method": {"name": "r²SCAN by independent particles, moved to HSE06's gap, without excitons, local fields, phonons or spin–orbit coupling", "program": "our DFT code"}, "notes": ["The 4f electrons of Er are held in the core, so every transition from or to them is missing, and the real crystal can absorb light below these onsets.", "The onsets share the error of HSE06's gap. In our tests on eight compounds of Cr, Fe, Co or Ni without moments, HSE06's gap was always wider than the measured one, by 0.5 to 2.3 eV, about as much as it lay above plain r²SCAN's.", "Coordinates of k are in the reciprocal axes of the conventional cell.", "The remaining notes are on the crystal's structure and ground state.", "Er is calculated as trivalent, with its 4f electrons held in the core, so their moment and levels are left out. Its PAW file is pslibrary's, regenerated with an added f projector that was set by agreement with VASP.", "The ground state's values with spin–orbit coupling are our DFT code's without it, plus the changes that VASP finds in r²SCAN, since our DFT code can't add it with our PAW files that hold 4f electrons in the core."], "caution": "Some of these results are doubtful; see the notes after them.", "structure": {"cell": {"a": 6.268}, "sites": [["Er", "4a", 0, 0, 0], ["Ni", "4c", 0.25, 0.25, 0.25], ["Sb", "4b", 0.5, 0.5, 0.5]], "relaxed_in": "r²SCAN", "starting_structure": "a measured one from the Crystallography Open Database"}, "values": {"refractive_index_at_long_wavelengths": 3.96, "electronic_permittivity": 15.7, "refractive_index_at_589_nm": 4.68, "abbe_number": null, "onset_of_direct_absorption_at_1_per_μm_eV": 1.54, "onset_above_band_gap_eV": 1.12, "onset_of_direct_absorption_at_10_per_μm_eV": 1.58, "direct_absorption_at_589_nm_per_μm": 45, "efficiency_of_an_ideal_solar_cell_0.5_μm_thick_by_direct_absorption_percent": 3.8}, "ground_state": {"method": "r²SCAN", "program": "our DFT code", "energy_above_hull_meV_per_atom": 0, "magnetic_order_without_4f_moments": "none"}, "notes_on_the_results": {"notes": ["Every transition is moved up by 0.22 eV, which makes the least direct gap 1.54 eV, as in HSE06. The band gap in HSE06 is 0.42 eV, and without phonons nothing is absorbed between the two.", "The transition across r²SCAN's least direct gap, at a point near k = (0.17, 0.06, 0), is allowed: its Kane energy 2|p|²/m is 1.89 eV, as a mean over polarisations.", "Up to 9 eV, the mean ε₂, smoothed, has peaks of 19 at 2.1 eV and 16 at 4.4 eV.", "Light of 589 nm lies above the direct gap, so the index there is the real part of a complex one, which we haven't tested and which can change fast with the wavelength. The index doesn't rise from 656 nm to 486, where it is 5.11 and 3.86, so it has no Abbe number.", "Sunlight (AM1.5G) offers 66.8 mA/cm² above the band gap of 0.42 eV, of which a film 500 nm thick on a mirror, with no reflection at its front, absorbs 27.8 by direct transitions. With only the radiative loss of a perfect absorber with that gap, a film's efficiency would be 3.8%. With so indirect a gap a real film also absorbs with a phonon's help, as silicon does, and could be far more efficient.", "Spin–orbit coupling, which is left out, narrows the least direct gap by an estimated 0.08 eV, and may move the onsets by as much.", "The remaining notes are on the crystal's structure and ground state.", "Without spin–orbit coupling, a narrow gap in r²SCAN of a compound of Sb, Te, Hg or Tl can be too wide as well as too narrow."], "on_the_method": {"known_error": "We have no test with 4f electrons held in the core, and in our tests on 54 other crystals with direct gaps over 1.2 eV, it missed the refractive index measured below the gap by 3% on average."}}, "run_times": {"this_property": ["Our DFT code, HSE06 single point with band energies (3 atoms, 6×6×6 k-mesh, bands at 1 k-point): 18 s on 16 vCPUs (AMD EPYC).", "Our DFT code, r²SCAN single point with independent-particle optics, 2 runs (3 atoms, 8×8×8 k-mesh): 8 s (1 k-point for the optics, 16 empty bands) and 16 s (23 empty bands) on 4 vCPUs (AMD EPYC).", "Together these used 6.4 vCPU-minutes."]}}